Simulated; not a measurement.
{"property": "capture of carriers at a defect's level", "host": "Hf₀.₅Zr₀.₅O₂ in hafnia's polar orthorhombic form, with Hf and Zr in alternate (001) planes", "formula": "HfZrO4", "space_group": "Pc", "defect": "F on a site of O next to Sr on a site of Hf", "symbol": "F_O–Sr_Hf", "level": "(-1/-2)", "lies_on": "site 1 of O's 4 kinds (1 Hf and 2 Zr at a mean 2.11 Å in the crystal)", "method": "Every value is calculated by DFT, and not measured, in our plane-wave PAW DFT code. Each is under its method's name: the screened hybrid HSE06; DD-r²SCAN, which is r²SCAN with a share of 1/ε∞ = 0.205 of unscreened exact exchange; the middle-range hybrid HISS; or plain r²SCAN, whose gap is too narrow. The cell has 144 sites, on r²SCAN's lattice, with one mean-value k-point and smooth cutoffs centred on 510 eV (HSE06 and HISS) and 570 eV (DD-r²SCAN and r²SCAN). Each charge's start came from a search of many sites, shapes and spins in r²SCAN and HSE06, on an earlier build. HSE06 relaxed those starts. To find two states that a downhill path joins, one charge's structure is then given the other charge and relaxed. Each method relaxed both states at those spins, and followed each along the line through the minima, with closed shells kept unpolarised. Lower electronic states were searched for at both minima's structures, and not at the other points. The points take a looser SCF tolerance than the default, which moved a test's energy by under 0.2 meV. Where the carrier leaves its orbital on the defect, the difference of the two curves is extended as a straight line. Levels have Kumagai and Oba's correction (Phys. Rev. B 89, 195205), and count from that method's own band edges. The ions beyond the cell are added, as a second vibration that a point charge displaces, to the relaxation energies, Huang–Rhys factors, light, barriers and cross-sections. Cross-sections follow Alkauskas, Yan and Van de Walle (Phys. Rev. B 90, 075202), on each method's anharmonic curves. All take HSE06's electron–phonon coupling with the bands within 26 meV of the edge, uncorrected for the cell's charge, and a point charge's Sommerfeld factor at HSE06's harmonic mean mass. That analysis is by our own code. There is no spin–orbit coupling, dispersion term, vibrational entropy or narrowing of the gap by vibrations.", "lab_check": {"result": "This kind missed most of the marks that were set before it was compared with measurements. Only its levels passed. The figures are HSE06's, mostly for Si, Ge and GaN, and no gate oxide or silicon nitride was checked.", "levels": "Passed in HSE06 and DD-r²SCAN, and missed in the other two. 55 of 57 were found, and missed by 0.13 eV on average (10% of the gap), and by up to 0.67. DD-r²SCAN's missed by 0.13, HISS's by 0.18 and r²SCAN's by 0.28. Differences within a host missed by 0.14 eV, which is 90% of their mean size, though those over 0.2 eV had the right sign in 93% of pairs. The only three in oxides (Ga₂O₃ and ZnO) were all about 0.4 eV too shallow (34 to 71% of their depth). HSE06's gaps of GaN and AlN are 8% too narrow, and the other hybrids' 5 to 16% too wide. Oxides' gaps may be further off.", "relaxation_energies": "Missed. 20 were too large by 0.17 eV on average (53% of the measured mean), as an offset and not a factor, and the other hybrids' were larger still. In GaN about 0.07 eV of that comes from how the measured ones are defined. Changes within a host were good to 28%, and those over 0.1 eV had the right sign in 96% of pairs. Ten phonon energies were 37% too low, largely as they leave out the ions beyond the cell.", "light": "Missed. All 16 energies were too low, by 0.45 eV on average (17%; DD-r²SCAN's missed by 12% and HISS's by 11%) and by up to 1.3 in ZnO, though changes over 0.2 eV within a host all had the right sign. Ten widths in GaN were within 11% on average, but their order was unreliable.", "cross_sections": "Missed badly. 30 of 44 got a value. The 16 that release under three times their relaxation energy were off by a median factor of 10, and by up to 10⁵. The other 14 were off by a median factor of about 6,000, and by up to 10¹⁰ or more, nearly all too low, as were all 7 at attractive centres.", "barriers": "Missed. The cross-sections' own had a value for only 11, which missed by 0.02 eV on average, or as much as their size. Of the 16 classical barriers on the curves, 8 were under 0.1 eV, and the rest were 0.12 to 2.3 eV. So a high barrier or a small cross-section here doesn't show that the real capture is slow."}, "known_error": "A random sample, of 69 levels of 25 defects, was repeated in HSE06 in a cell about twice as large, at one k-point. In gaps over 2 eV the levels moved by 0.3% of the gap on average, the relaxation energies by 1.5% of their mean and the barriers by 5% of theirs. In narrower gaps those were 1.3%, 7% and 27%, the last mostly in a few cases. Cross-sections typically moved under twofold, but at worst by over 10⁵ (in Ge). By the later, fuller set of those repeats, about one in nine distances between the minima, and one in seven Huang–Rhys factors, moved by 10% or more. Searching 26 crossings in all coordinates changed their barriers by about 20% of their mean, and lowered 5 by over 0.1 eV. In a small cell, VASP's HSE06 repeated 172 sums of the two relaxation energies to 0.3% of their mean in the wider gaps, and to 0.5% in the narrower. In one more it ended in another electronic state, and was 55% higher. A barrier that rests on an extended curve is rough. Searching 61 defects again, with three times the random moves, found a lower state at 7 of their 183 stable charges (4%).", "definitions": "Q is the mass-weighted distance along the straight line from the higher charge's minimum (x = 0) to the lower's (x = 1). A charge's relaxation energy is its energy at the other's structure above its own minimum. Its phonon energy is from the cell's curvature along Q about that minimum, and its Huang–Rhys factor counts the phonons in its relaxation. A barrier on the curves is the least classical energy at which the two states meet, with the carrier at its band's edge. Tunnelling or a crossing off the line can make a real activation energy far lower, and a repulsive centre's field adds to it. Marcus's is (released − λ)²/4λ, for the mean relaxation energy λ, where the two are within twofold. A capture is inverted if it releases more than the final charge's relaxation energy. Light's energies are vertical ones, between the level and that band's edge. They're given where they lie in the gap and both charges keep the carrier on the defect, and don't show that it glows. A width is at half height, for a Gaussian. It takes one vibration along the line for all those in the cell, and so is narrower than they would give wherever soft and stiff ones both take part. A cross-section is for direct capture by many phonons alone, into one final structure, and is the coefficient over √(3kT/m), with the density-of-states mass. It leaves out capture through excited or hydrogen-like states, other vibrations, Auger capture and light, so a real one can be far larger. The carrier is taken to be in its band, though many oxides trap holes by themselves. A host's atom between the sites, with an empty site beside it, has sometimes just swung aside by about 1 Å, with its bonds whole. A small v is a vacancy.", "notes_with_values_in_HSE06_unless_they_name_another_method": ["In this host HSE06 traps a hole with no defect, about 0.35 eV from its band's edge. So a defect binds one only by as much as its level is deeper than that.", "Some of these results are doubtful; see the notes after them."], "band_gap_eV": {"HSE06": 5.62, "DD-r²SCAN": 6.33, "HISS": 6.49, "r²SCAN": 4.47}, "level_above_valence_band_eV": {"HSE06": 5.4, "DD-r²SCAN": 5.8, "HISS": 6.12, "r²SCAN": 4.56}, "distance_between_the_minima_u½Å": {"HSE06": 2.21, "DD-r²SCAN": 2.25, "HISS": 1.91, "r²SCAN": 2.12}, "longest_move_of_an_atom_Å": {"HSE06": 0.21, "DD-r²SCAN": 0.21, "HISS": 0.17, "r²SCAN": 0.2}, "part_of_each_relaxation_energy_from_ions_beyond_the_cell_eV": 0.29, "states": [{"charge": -1, "net_spin_μB": 0, "structure_in_HSE06": "One F lies 0.30 Å from a 3-fold site of O, with 2 Zr at 2.10 to 2.19 Å, 1 Sr at 2.43 Å and 4 O at 2.60 to 2.67 Å. One Sr lies on a 7-fold site of Hf, with 7 O at 2.25 to 3.08 Å and 1 F at 2.43 Å. Those two atoms are 2.43 Å apart.", "relaxation_energy_eV": {"HSE06": 1.09, "DD-r²SCAN": 1.15, "HISS": 1.11, "r²SCAN": 0.97}, "phonon_energy_meV": {"HSE06": 37, "DD-r²SCAN": 38, "HISS": 44, "r²SCAN": 36}, "Huang_Rhys_factor": {"HSE06": 25.0, "DD-r²SCAN": 26.0, "HISS": 22.0, "r²SCAN": 23.0}}, {"charge": -2, "net_spin_μB": 1, "structure_in_HSE06": "One F lies 0.34 Å from a 3-fold site of O, with 2 Zr at 2.15 to 2.17 Å, 1 Sr at 2.42 Å and 5 O at 2.59 to 2.77 Å. One Sr lies on a 7-fold site of Hf, with 7 O at 2.25 to 2.91 Å and 1 F at 2.42 Å. Those two atoms are 2.42 Å apart.", "relaxation_is_a_rough_one_from_an_extended_curve_in": "HSE06, DD-r²SCAN, HISS and r²SCAN", "relaxation_energy_eV": {"HSE06": 0.89, "DD-r²SCAN": 0.96, "HISS": 0.91, "r²SCAN": 0.84}, "phonon_energy_meV": {"HSE06": 34, "DD-r²SCAN": 35, "HISS": 41, "r²SCAN": 30}, "Huang_Rhys_factor": {"HSE06": 21.0, "DD-r²SCAN": 23.0, "HISS": 19.0, "r²SCAN": 22.0}}], "electron_capture": {"reaction": "F_O–Sr_Hf(-1) + e⁻ → F_O–Sr_Hf(-2)", "centre": "repulsive", "energy_released_eV": {"HSE06": 0.22, "DD-r²SCAN": 0.53, "HISS": 0.38, "r²SCAN": -0.09}, "barrier_rests_on_an_extended_curve_in": "HSE06, DD-r²SCAN and r²SCAN", "barrier_on_the_curves_eV": {"DD-r²SCAN": 0.05, "HISS": 0.09}, "Marcus's_barrier_eV": {"HSE06": 0.15, "DD-r²SCAN": 0.07, "HISS": 0.1, "r²SCAN": 0.27}, "absorbed_light_that_frees_the_carrier_eV": {"HSE06": 1.31, "DD-r²SCAN": 1.68, "HISS": 1.48, "r²SCAN": 0.88}, "direct_multiphonon_cross_section_at_300_K_cm²": {"HSE06": 3.3e-18, "DD-r²SCAN": 9.2e-17, "HISS": 1.7e-17, "r²SCAN": 1.4e-20}, "its_range_among_the_hybrids_in_decades": 1.4, "in_HSE06": {"coupling_eV_per_u½Å": 0.053, "coupling_taken_at": "F_O–Sr_Hf(-2)", "Sommerfeld_factor_at_300_K": 0.015, "coefficient_at_300_K_cm³_per_s": 2.9e-11, "cross_section_cm²": {"150 K": 1.4e-19, "450 K": 1.7e-17}, "its_activation_energy_near_300_K_eV": 0.11}}, "hole_capture": {"reaction": "F_O–Sr_Hf(-2) + h⁺ → F_O–Sr_Hf(-1)", "centre": "attractive", "energy_released_eV": {"HSE06": 5.4, "DD-r²SCAN": 5.8, "HISS": 6.12, "r²SCAN": 4.56}, "barrier_on_the_curves_eV": {"HSE06": "over 2.5", "DD-r²SCAN": "over 2.5", "HISS": "over 2.5", "r²SCAN": "over 2.5"}, "Marcus's_barrier_eV": {"HSE06": "over 2.5", "DD-r²SCAN": "over 2.5", "HISS": "over 2.5", "r²SCAN": "over 2.5"}, "emitted_light_eV": {"HSE06": 4.31, "DD-r²SCAN": 4.65, "HISS": 5.01, "r²SCAN": 3.59}, "its_width_at_0_K_eV": {"HSE06": 0.56, "DD-r²SCAN": 0.57, "HISS": 0.58, "r²SCAN": 0.54}, "doubts_on_the_cross_section": "In HSE06 the capture releases over three times its relaxation energy, where one vibration gives far too little, and other routes usually take over. An attractive centre often captures much faster through its hydrogen-like states.", "direct_multiphonon_cross_section_at_300_K_cm²": {"HSE06": "under 1e-24", "DD-r²SCAN": "under 1e-24", "HISS": "under 1e-24", "r²SCAN": "under 1e-24"}, "in_HSE06": {"coupling_eV_per_u½Å": 0.0092, "coupling_taken_at": "F_O–Sr_Hf(-2)", "Sommerfeld_factor_at_300_K": 18.0}}, "agreement_between_methods": {"the_level_lies": {"in the gap's upper half": "HSE06, DD-r²SCAN and HISS", "outside the gap": "r²SCAN"}, "the_lower_barrier_on_the_curves_is": {"the electron's": "HSE06, DD-r²SCAN, HISS and r²SCAN"}, "the_electron's_capture_is": {"not inverted": "HSE06, DD-r²SCAN, HISS and r²SCAN"}, "the_hole's_capture_is": {"inverted": "HSE06, DD-r²SCAN, HISS and r²SCAN"}, "range_of_λ_among_the_hybrids_as_percent_of_its_mean": 6}, "atoms_in_HSE06": {"orbital_that_takes_the_carrier": "By Löwdin's projections at x = 0.5 and one k-point, which can make like atoms differ, it has 47% on Zr1 (mostly d), 14% on Zr3 (mostly d) and 7% on Hf1 (mostly d), and 22% on the half of the atoms that is furthest from the defect.", "bonds_and_near_distances_that_change_most_Å_from_-1_to_-2": ["O9–Sr1 3.078 → 2.906", "O13–Hf2 2.299 → 2.135", "O11–Zr1 2.245 → 2.402", "Zr1–O9 2.140 → 2.213", "O12–Zr1 2.096 → 2.162", "O13–Zr1 2.107 → 2.165"], "columns": "atom | place at x = 0, in Å from the defect's middle | move to x = 1, in Å | moments at x = 0 and 1, in μB | Bader charges likewise", "nearest_atoms": ["F1 | 0.32 0.50 1.06 | -0.01 -0.02 0.04 | 0.00 0.01 | -0.82 -0.83", "Sr1 | -0.32 -0.50 -1.06 | -0.02 0.03 0.03 | 0.00 0.00 | 1.60 1.60", "Zr1 | -0.66 2.29 1.54 | -0.09 -0.01 0.06 | 0.00 0.45 | 2.75 2.41", "Zr2 | 2.15 -0.60 1.55 | -0.01 0.01 0.00 | 0.00 0.00 | 2.73 2.73", "O1 | -1.23 1.38 -1.91 | -0.03 -0.03 -0.07 | 0.00 0.00 | -1.35 -1.35", "O2 | -1.75 -1.66 0.35 | 0.01 -0.04 0.00 | 0.00 0.00 | -1.37 -1.37", "O3 | 1.62 0.58 -1.92 | 0.00 0.00 0.01 | 0.00 0.00 | -1.36 -1.36", "O4 | 0.96 -2.06 -2.40 | -0.01 0.01 0.01 | 0.00 0.00 | -1.39 -1.39", "O5 | -1.97 -1.68 -2.40 | 0.00 0.01 0.00 | 0.00 0.00 | -1.37 -1.37", "O6 | 1.10 -1.92 0.33 | 0.00 0.00 0.00 | 0.00 0.00 | -1.37 -1.38", "O7 | 1.52 0.45 3.37 | 0.01 -0.01 0.02 | 0.00 0.00 | -1.38 -1.38", "O8 | 2.87 1.12 0.74 | 0.00 0.01 0.00 | 0.00 0.00 | -1.38 -1.38", "O9 | -2.25 1.13 0.70 | 0.00 -0.11 -0.13 | 0.00 0.04 | -1.38 -1.39", "O10 | -1.14 1.17 3.30 | -0.01 0.01 0.05 | 0.00 0.01 | -1.38 -1.39", "O11 | 0.96 3.11 0.22 | 0.02 0.05 -0.03 | 0.00 0.01 | -1.40 -1.40", "O12 | 0.78 3.17 2.78 | 0.04 0.00 0.01 | 0.00 0.01 | -1.39 -1.40", "O13 | -1.84 3.54 2.76 | 0.07 0.16 0.11 | 0.00 0.05 | -1.38 -1.42", "Hf1 | -2.89 2.16 4.06 | 0.02 0.03 -0.03 | 0.00 0.11 | 2.77 2.70", "Hf2 | -0.23 4.54 4.06 | 0.02 0.00 0.00 | 0.00 0.02 | 2.77 2.76", "Zr3 | -3.24 4.55 1.48 | 0.03 -0.07 0.01 | 0.00 0.12 | 2.73 2.67"]}, "curves_in_HSE06": {"columns": "x | Q in u½Å | the cell's energy in eV above its own minimum, of F_O–Sr_Hf(-1) | of F_O–Sr_Hf(-2). Brackets mark a point that the curve leaves out, as one charge's electrons are changing their state there or before it, and a dash one that wasn't obtained.", "points": ["-1.78 | -3.94 | 2.613 | (2.863)", "-1.32 | -2.91 | 1.406 | (1.689)", "-0.87 | -1.91 | 0.602 | (0.912)", "-0.42 | -0.93 | 0.140 | (0.470)", "0.00 | 0.00 | 0.000 | (0.326)", "0.25 | 0.55 | 0.050 | (0.275)", "0.50 | 1.11 | 0.200 | 0.147", "0.75 | 1.66 | 0.451 | 0.040", "1.00 | 2.21 | 0.804 | 0.000", "1.47 | 3.26 | 1.754 | 0.167", "1.89 | 4.17 | 2.891 | 0.616", "2.31 | 5.12 | 4.378 | 1.411", "2.76 | 6.09 | 6.252 | 2.610"]}, "host_crystal": {"primitive_cell_Å": ["0.0000 5.0511 0.0000", "-0.0077 0.0000 5.0781", "5.2654 0.0000 -0.0080"], "supercell_matrix": [[-2, 1, -1], [1, -2, -1], [-1, -2, 1]], "nearest_image_Å": 12.5, "means_over_directions_in_r²SCAN": {"optical_permittivity": 4.88, "static_permittivity": 23.6, "mean_longitudinal_optical_phonon_meV": 83}, "masses_of_one_band_and_valley_in_HSE06": {"electron": {"density_of_states": 1.8, "harmonic_mean": 1.8}, "hole": {"density_of_states": 2.5, "harmonic_mean": 1.7}}}, "notes_on_the_results": {"notes_with_values_in_HSE06_unless_they_name_another_method": ["This F_O–Sr_Hf(-1) lies 0.13 eV above the lowest that was found at that charge, which lies on site 2 of O's 4 kinds (2 Hf and 1 Zr at a mean 2.11 Å in the crystal). The level between the two charges' lowest states, which needs a change of site, is at 5.53 eV from the valence band's edge.", "F_O–Sr_Hf(-2) is never the lowest charge (a negative U), by at least 0.05 eV: -1 and -3 are equal at 5.48 eV from the valence band's edge, though their lowest states and its own aren't all on one kind of site.", "In r²SCAN the level lies outside the gap, so one of the two charges would give up its carrier to a band.", "With no defect, this host traps electrons in HSE06, and this level is little deeper than that, if at all. "]}, "run_times": ["HSE06 relaxation and search for lower electronic states in our DFT code, 4 runs (144 atoms): 39 to 42 s each on one H100.", "HSE06 in our DFT code: both charges' relaxations, the points of both curves, and the searches for lower electronic states (144 atoms): 251 s on one H100.", "HSE06 relaxation of the perfect supercell, and band edges in the primitive cell, in our DFT code (144 atoms): 24 s on one H200.", "HSE06 electron–phonon couplings with the band edges in our DFT code (144 atoms): 118 s on one H100.", "DD-r²SCAN in our DFT code: both charges' relaxations, the points of both curves, and the searches for lower electronic states (144 atoms): 363 s on one H100.", "DD-r²SCAN relaxation of the perfect supercell, and band edges in the primitive cell, in our DFT code (144 atoms): 31 s on one H200.", "HISS in our DFT code: both charges' relaxations, the points of both curves, and the searches for lower electronic states (144 atoms): 456 s on one H100.", "HISS relaxation of the perfect supercell, and band edges in the primitive cell, in our DFT code (144 atoms): 34 s on one H200.", "r²SCAN in our DFT code: both charges' relaxations, the points of both curves, and the searches for lower electronic states (144 atoms): 1,094 s on 32 vCPUs (Intel Xeon 6975P-C).", "r²SCAN relaxation of the perfect supercell, and band edges in the primitive cell, in our DFT code (144 atoms): 30 s on 32 vCPUs (AMD EPYC)."]}